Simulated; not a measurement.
{"formula": "RbZn4(BO3)3", "space_group": "P2/c", "property": "point defect", "of": {"defect": "Ba on Rb's site"}, "method": {"name": "r²SCAN supercell at one k-point, searched from several starting structures in PBEsol, relaxed in VASP, given its energies by single points in our DFT code, corrected for its size, and set against HSE06's band edges", "program": "VASP 6.6.1 for the supercells' structures, with our DFT code for their energies, our DFT code for the band edges and the permittivity, and pydefect 0.10.1 for the correction", "known_error": "Twenty donors' levels were 0.15 eV from measured ones on average, but the seven deeper than 0.1 eV were 0.4 off and the worst 1.4; formation energies were 0.5 eV off for Schottky and Frenkel pairs, nearly all in halides, and a like calculation of neutral oxygen vacancies was 0.8 eV off. All those tests but the oxygen vacancies' had VASP's energies for the supercells, and not our DFT code's. The cells weren't relaxed again in our DFT code, which would usually change the energies only slightly."}, "notes": ["Charges from +1 to −1 were calculated, in a supercell of 68 atoms whose images lie 8.5 Å apart. There, at one mean-value k-point, away from Γ, VASP relaxed eleven defect structures with PBEsol, and then, with r²SCAN, the best at each charge that the defect held. A relaxation stops, often at its first step in the second functional, once it is predicted to gain under 4 meV more in the first or 8 meV in the second, and that gain is counted. One that runs out of steps may have up to 50 meV left. The size correction (after Kumagai and Oba) uses a static permittivity of 6.7 to 8.2 by axis.", "This Ba has its usual valence at a charge of +1, so at −1 the last electrons may be trapped on the host's atoms beside it. Only the nearest neighbours are listed, so longer bonds may be left out. HSE06 often makes so wide a gap too narrow, by a few tenths of an eV or, in the widest, by over 2 eV, so levels may lie further from one edge or both than is given, and one just inside the true gap may be missed. The edges' error also passes into the formation energies of charged states, and of those with a shallow or localised carrier.", "The remaining notes are on the crystal's structure and ground state.", "The gap in r²SCAN is typically 20 to 30% too narrow, by our tests."], "caution": "Some of these results are doubtful; see the notes after them.", "structure": {"cell": {"a": 6.854, "b": 5, "c": 12.696, "beta": 92.46}, "sites": [["Rb", "2e", 0, 0.2289, 0.25], ["Zn", "4g", 0.209, 0.3348, 0.5609], ["Zn", "4g", 0.487, 0.1494, 0.1246], ["B", "2f", 0.5, 0.6538, 0.25], ["B", "4g", 0.1897, 0.1531, 0.9535], ["O", "2f", 0.5, 0.3773, 0.25], ["O", "4g", 0.0436, 0.2525, 0.8914], ["O", "4g", 0.2628, 0.1057, 0.4381], ["O", "4g", 0.2737, 0.2956, 0.0378], ["O", "4g", 0.4065, 0.2087, 0.669]], "relaxed_in": "r²SCAN", "starting_structure": "a measured one from the Crystallography Open Database"}, "values": {"host_band_gap_eV": 4.76, "stable_charges": [1, -1], "transition_levels": [{"charges": "+1/-1", "above_valence_band_eV": 4.3, "below_conduction_band_eV": 0.46}], "formation_energy_with_fermi_level_at_valence_band_top_eV": {"+1": -3.01, "-1": 5.6}, "formation_energy_with_fermi_level_in_mid_gap_eV": -0.63, "growth_for_these_energies": {"favours_the_defect": "most", "chemical_potentials_from_elements_at_0_K_eV": {"Ba": -3.76, "Rb": -1.66}, "in_equilibrium_with": ["elemental Zn", "solid ZnO from the Materials Project", "solid Rb₂B₄O₇ from the Materials Project", "solid Zn₄B₆O₁₃ from the Materials Project", "solid RbBaB₅O₉ (structure by analogy)"]}}, "ground_state": {"method": "r²SCAN", "program": "our DFT code", "energy_above_hull_meV_per_atom": 4, "magnetic_order": "none"}, "notes_on_the_results": {"notes": ["Aligned by the mean electrostatic potential, HSE06's valence-band top lies 0.91 eV below r²SCAN's, and its conduction-band bottom 0.41 eV above r²SCAN's, whose gap is 3.44 eV with the supercell's settings. Unless it is said below, a deep level stays put while those edges move, so its depth changes by that edge's shift.", "The formation energies and levels are from single points in our DFT code with r²SCAN, at the same k-point, on the structures that VASP relaxed: the perfect cell's and the defect's at charges of +1, 0 and −1, and also as the trapped electron distorts it. The elements' energies are our DFT code's too, as the chemical potentials are. The structures, the spins, the orbitals that decide which states count and the relaxation that follows a capture are VASP's. So are r²SCAN's own gap and band edges above.", "The level (+1/−1) takes more than one electron at once (negative U), and there the charge 0 lies 0.23 eV higher with its electron self-trapped (and its self-interaction taken out).", "At a charge of +1, it has 10 O at 2.86 to 3.35 Å, 2 B at 3.35 Å and 2 Zn at 3.57 Å, where Rb had 10 O at 2.99 to 3.51 Å, 2 B at 3.42 Å and 2 Zn at 3.59 Å. At a charge of −1, it has 10 O at 2.66 to 3.27 Å, 2 B at 3.29 to 3.40 Å and 2 Zn at 3.61 to 3.72 Å, where Rb had 10 O at 2.99 to 3.51 Å, 2 B at 3.42 Å and 2 Zn at 3.59 Å (of which 1 O is now 3.90 Å away), and one O atom has moved 2.2 Å towards the defect's site.", "These energies put the crystal 4 meV per atom above its competing phases of other formulas, which is within the functional's error, so it is taken as level with them, which narrows the chemical potentials' range or fixes them.", "The following capture's numbers are only for information, and aren't settled, since one of its two states is never stable. At a charge of 0 the defect can capture a hole from the valence-band top, which frees 4.54 eV. The atoms then move, by 4.9 amu^½ Å in mass-weighted distance, and give 1.48 eV to phonons, so the emission peaks at 3.06 eV. Of that relaxation, 0.31 eV is the correction for the cell's size, mostly for the ions' polarisation beyond it. The motion and its forces are only those within the cell. By the forces that set off that motion, the phonons' mean energy is 53 meV, and so the Huang–Rhys factor is 28. That makes the band 0.66 eV wide at half its height in the cold, and 0.75 eV at 300 K. The two states' parabolas cross 1.6 eV up, which is the classical barrier to capture without light. Any error in HSE06's gap passes into these energies. This capture is at the level (+1/0), 4.54 eV above the valence-band top and 0.23 eV below the conduction-band bottom. That isn't among the levels above, since the state at a charge of 0 misses being stable by 0.23 eV where it comes nearest. In that state the electron traps itself. 31% of its orbital is on one Zn, with 24% in all on two O nearby. The Zn's 4 bonds to O, of 1.93 to 1.98 Å, lengthen by between 0.11 and 0.16 Å. The Zn moves 0.35 Å relative to those neighbours.", "At a charge of −1 the extra electrons spread widely from each of the search's usual starting structures that settled in PBEsol, whose conduction band lies too low. So four distorted starting structures were relaxed again at a k-point where that band lies 0.86 eV higher. The lowest structure that kept those electrons localised was relaxed in r²SCAN at the usual k-point, and kept them there too.", "With the Fermi level at the valence-band top, the formation energy is 1.52 eV at a charge of 0. By these runs that charge is never stable.", "O₂ is taken as no richer than at 1000 K and 1 bar, and all else is at 0 K. With the Fermi level less than 3.01 eV above the valence-band top its energy is below zero, so it would form until it had pushed the Fermi level back."]}, "run_times": {"this_property": ["Our DFT code, r²SCAN single point (34 atoms, 24 k-points): 45 s on 4 vCPUs (Intel Xeon).", "Our DFT code, HSE06 single point with band energies (34 atoms, 18 k-points, bands at 1 k-point): 2.6 min on 16 vCPUs (Intel Xeon).", "Our DFT code, r²SCAN single point with band energies (34 atoms, 50 k-points, bands at 4 k-points): 18 s on 16 vCPUs (Intel Xeon).", "Our DFT code, r²SCAN DFPT Γ-point phonons, permittivity and Born charges with their ground state (34 atoms, 24 k-points, further k-points of its own for the field's response): 3.3 min on 16 vCPUs (Intel Xeon).", "pydefect, finite-size charge corrections, 18 runs: 2 to 4 s each on 4 vCPUs, summing to 47 s.", "Our DFT code, r²SCAN single point, 5 runs (68 atoms, 1 k-point): from 19 s (charged cell) to 40 s on 4 vCPUs (Intel Xeon), summing to 2.4 min.", "Our DFT code, r²SCAN single point with band energies (34 atoms, 50 k-points, bands at 12 k-points): 72 s on 4 vCPUs (Intel Xeon).", "Its runs, timed or not, include those on the perfect crystal, and any on an element, but not those behind its hull of competing phases."]}}